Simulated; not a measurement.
{"material": "amorphous SiO₂/largely crystalline HfO₂ with an oxide layer of 50% Be and 50% Zr", "family": "dipole layers between amorphous silica and largely crystalline hafnia", "design": {"dopant": "Zr", "codopant": "Be", "share": 50}, "added_cations_1e14_per_cm2": {"Be": 3.63, "Zr": 3.63}, "method": "Learned potentials made this structure. NEP89 quenched the two films, and PET-MAD relaxed them, and then, with every mass set to 25 u, melted the middle of the stack at 5000 K, held it at 3200 K for 4.5 ps, cooled it to 1400 K in 9 ps and then to 100 K, and relaxed it. r²SCAN at 500 eV (PAW, Γ point, dipole correction) then relaxed it for up to 12 steps, towards 0.12 eV/Å. Atoms tagged 0 stayed where the potentials put them, and those tagged 2 moved as one body. The undoped stacks' and crystalline oxides' values were calculated beforehand in the DFT code, with the same PAW files. A threshold shift is the vacuum step of a blank, which is the same stack with a layer of HfO₂, less this stack's.", "check_against_measurements": "This method missed its check: for six elements, differences between mean shifts were 0.32 V off, where 0.25 was allowed and predicting no change gives 0.44. That supports a large change's direction, and not its size. The other quantities are unchecked. No measured shift was compared for Be. No measured shift was compared for Zr.", "limits": "There is no silicon channel, gate metal or fixed charge, and the layer was put at the interface by hand. The potentials have no explicit long-range electrostatics. PET-MAD's energies favour large dipoles more than r²SCAN's do, so it probably exaggerates differences between layers. The slab's free faces can set its gap. The melt's height is fixed by an assumed volume for each oxide, which the added thickness mostly repeats.", "note": "This is one small glass. Its step scatters from glass to glass by 0.6 to 1.2 V, depending on the layer, so only the mean of many is a prediction. A state's shares are as the DFT code divides it among the atoms, and another division would give other shares.", "zero_of_the_shifts": "The blank only adds HfO₂ to HfO₂, which should shift nothing, yet its vacuum step lies 0.26 ± 0.05 V from that of the stack with no layer, for an unknown cause. So the zero of these shifts is unsure by about that much, and those from the blank were mostly more negative than the measured ones.", "threshold_shift_of_all_cells_V": {"mean": 0.034, "standard_error": 0.067, "cells": 128, "mean_from_the_stack_with_no_layer": 0.299}, "r2SCAN": {"vacuum_step_hafnia_less_silica_eV": -1.014, "slab_gap_eV": 4.125, "highest_filled_state_shares": {"Si": 0.0, "O": 0.94, "Hf": 0.04, "Zr": 0.01, "Be": 0.0}, "lowest_empty_state_shares": {"Si": 0.0, "O": 0.41, "Hf": 0.59, "Zr": 0.0, "Be": 0.0}, "threshold_shift_V": -0.379, "largest_force_left_eV_per_angstrom": 0.076, "dopants": {"Be": {"effective_coordination_number": 3.34, "oxygen_bond_angstrom": 1.596, "share_of_its_oxygens_on_Si": 0.15, "share_of_its_oxygens_on_Hf": 0.85}, "Zr": {"effective_coordination_number": 4.39, "oxygen_bond_angstrom": 2.038, "share_of_its_oxygens_on_Si": 0.22, "share_of_its_oxygens_on_Hf": 0.72}}, "Si_O_Si_bridges": 43, "oxygens_on_one_Si": 10, "O_O_bonds": 0}, "structure_from_the_learned_potentials": {"cell_angstrom": [10.5, 10.5, 28.0], "elements": "Si O O O O O O O O O Si Si O Si O O O O O Si O O Si Si Si O O Si O O O O O Si Si Si Si O O O Si O Si O O Si O Si O O O O O O O Si Si O O Si O Si Si O O Si O O O O O Si Hf Hf O Hf Hf O O O Hf O Hf O O O O O O O O O O O Hf Hf O O O O O O O O O O O Hf O O O Hf O Hf Hf O Hf O O Hf O Hf Hf O O Hf O O Hf O O Hf Hf O Hf O O O Hf O Hf O O Hf O O O Zr O O O O O Be Be O Zr O Zr Be O Be Zr O", "tags": "01001000000011111010000110011010001111010101011010101011001001100001111011121212221222222221112211222112122112121211121212221112211121211112122111111111111111111111", "positions_angstrom": [[1.001, 0.464, 6.042], [10.388, 1.069, 9.94], [0.733, 9.462, 5.416], [10.414, 1.648, 5.701], [2.69, 9.014, 11.604], [9.079, 9.995, 8.38], [3.467, 5.588, 7.255], [7.79, 6.24, 5.054], [2.524, 7.428, 5.429], [0.857, 7.606, 7.367], [3.625, 1.691, 6.506], [9.263, 5.832, 5.637], [6.032, 1.932, 12.086], [3.939, 9.161, 12.63], [0.318, 10.145, 12.124], [7.92, 3.661, 12.217], [7.588, 6.605, 12.221], [1.061, 4.887, 7.604], [5.137, 0.713, 17.886], [0.24, 6.236, 7.997], [2.949, 3.075, 6.993], [9.174, 3.035, 7.734], [0.988, 7.881, 5.765], [7.741, 2.23, 15.678], [3.366, 4.245, 10.929], [4.939, 6.402, 5.106], [7.831, 2.153, 5.676], [10.157, 1.014, 11.542], [0.268, 6.154, 9.652], [4.55, 7.909, 7.186], [4.531, 1.248, 10.166], [6.599, 3.22, 7.734], [0.977, 0.293, 7.648], [2.572, 4.368, 7.867], [7.524, 2.199, 11.553], [0.075, 10.354, 8.901], [0.697, 5.985, 11.24], [7.286, 9.106, 10.25], [10.41, 6.859, 5.045], [5.271, 8.498, 11.919], [3.802, 6.824, 6.221], [3.774, 8.181, 13.912], [9.294, 2.764, 6.11], [7.873, 4.802, 9.499], [5.089, 1.95, 5.838], [5.78, 8.492, 10.418], [2.876, 3.988, 9.397], [7.906, 3.385, 8.711], [0.285, 2.372, 12.088], [3.947, 0.714, 7.74], [4.117, 0.3, 12.72], [9.305, 6.053, 7.261], [7.659, 2.328, 9.941], [6.349, 5.993, 7.216], [2.184, 5.286, 11.467], [4.488, 1.576, 11.748], [7.565, 9.588, 8.71], [6.233, 4.165, 5.28], [0.779, 9.155, 9.745], [6.339, 5.727, 5.61], [6.504, 0.295, 8.484], [4.932, 0.316, 8.927], [1.11, 8.967, 11.33], [2.498, 0.951, 5.594], [7.126, 8.416, 7.691], [6.422, 2.822, 6.147], [9.533, 4.225, 5.385], [10.18, 5.26, 12.303], [5.84, 7.061, 9.581], [3.469, 2.858, 11.832], [4.721, 9.303, 9.487], [5.906, 7.376, 7.922], [1.535, 8.602, 18.826], [1.961, 3.683, 18.831], [4.958, 8.915, 16.619], [8.763, 7.156, 22.527], [9.942, 3.495, 13.451], [1.759, 8.41, 20.942], [9.11, 2.133, 14.75], [1.762, 0.435, 21.137], [3.512, 9.822, 21.426], [5.262, 8.41, 20.944], [5.21, 9.047, 18.557], [0.015, 6.006, 22.95], [3.512, 3.199, 22.897], [8.762, 5.683, 21.141], [0.012, 8.446, 22.899], [5.26, 3.159, 20.941], [7.008, 3.198, 22.896], [7.011, 8.448, 22.902], [3.513, 0.759, 22.951], [1.836, 8.333, 16.926], [3.376, 9.616, 19.326], [4.943, 5.536, 13.608], [3.512, 4.571, 21.426], [0.012, 9.82, 21.429], [3.348, 2.192, 18.768], [4.875, 4.817, 10.903], [0.013, 3.197, 22.895], [7.011, 0.758, 22.955], [1.762, 3.16, 20.941], [7.608, 0.85, 16.466], [9.256, 8.09, 14.702], [3.513, 6.008, 22.953], [2.692, 6.152, 14.847], [8.761, 8.41, 20.944], [5.264, 0.434, 21.137], [8.531, 7.547, 18.881], [3.934, 7.28, 18.39], [5.261, 5.685, 21.138], [7.552, 1.8, 18.952], [7.012, 9.821, 21.431], [6.577, 7.08, 18.755], [1.764, 7.155, 22.524], [5.596, 2.325, 18.995], [9.93, 1.906, 17.851], [5.218, 5.617, 18.438], [8.761, 0.434, 21.142], [7.202, 9.605, 19.238], [5.263, 1.906, 22.524], [3.652, 3.548, 15.465], [8.762, 1.906, 22.526], [5.261, 7.156, 22.527], [7.01, 6.009, 22.951], [8.661, 8.635, 17.307], [8.696, 0.197, 18.017], [0.015, 4.329, 19.316], [0.013, 0.758, 22.951], [1.763, 1.907, 22.524], [6.898, 4.371, 19.326], [1.444, 5.286, 17.443], [1.815, 4.532, 15.599], [7.01, 4.571, 21.426], [10.466, 9.798, 19.226], [0.013, 4.571, 21.425], [0.109, 7.092, 19.001], [1.731, 2.876, 17.009], [10.058, 10.29, 16.285], [5.513, 4.531, 15.167], [1.765, 5.685, 21.134], [8.699, 3.486, 18.669], [3.508, 8.449, 22.896], [8.761, 3.16, 20.942], [0.497, 1.492, 16.036], [0.636, 7.506, 11.826], [9.019, 5.616, 17.701], [2.313, 0.647, 16.006], [3.546, 7.618, 16.294], [4.941, 5.951, 16.494], [1.025, 2.953, 14.561], [7.515, 5.537, 15.139], [3.564, 4.737, 19.349], [6.434, 2.728, 14.894], [9.417, 8.934, 15.949], [3.809, 6.538, 13.808], [8.57, 1.033, 11.967], [8.791, 6.479, 13.865], [5.31, 3.554, 17.496], [6.818, 5.226, 11.14], [8.635, 5.012, 16.197], [10.007, 5.032, 14.995], [0.084, 5.729, 18.217], [3.67, 1.818, 16.768], [8.161, 3.514, 16.676]]}, "structure_after_r2SCAN": {"cell_angstrom": [10.5, 10.5, 28.0], "elements": "Si O O O O O O O O O Si Si O Si O O O O O Si O O Si Si Si O O Si O O O O O Si Si Si Si O O O Si O Si O O Si O Si O O O O O O O Si Si O O Si O Si Si O O Si O O O O O Si Hf Hf O Hf Hf O O O Hf O Hf O O O O O O O O O O O Hf Hf O O O O O O O O O O O Hf O O O Hf O Hf Hf O Hf O O Hf O Hf Hf O O Hf O O Hf O O Hf Hf O Hf O O O Hf O Hf O O Hf O O O Zr O O O O O Be Be O Zr O Zr Be O Be Zr O", "tags": "01001000000011111010000110011010001111010101011010101011001001100001111011121212221222222221112211222112122112121211121212221112211121211112122111111111111111111111", "positions_angstrom": [[1.001, 0.464, 6.042], [10.36, 1.156, 9.914], [0.733, 9.462, 5.416], [10.414, 1.648, 5.701], [2.757, 9.216, 11.52], [9.079, 9.995, 8.38], [3.467, 5.588, 7.255], [7.79, 6.24, 5.054], [2.524, 7.428, 5.429], [0.857, 7.606, 7.367], [3.625, 1.691, 6.506], [9.263, 5.832, 5.637], [6.052, 2.073, 12.047], [3.968, 9.408, 12.578], [0.412, 10.344, 12.113], [7.927, 3.797, 12.114], [7.56, 6.8, 12.064], [1.061, 4.887, 7.604], [4.969, 1.376, 17.75], [0.24, 6.236, 7.997], [2.949, 3.075, 6.993], [9.174, 3.035, 7.734], [0.988, 7.881, 5.765], [7.557, 2.789, 15.542], [3.36, 4.375, 10.916], [4.939, 6.402, 5.106], [7.831, 2.153, 5.676], [10.17, 1.173, 11.527], [0.276, 6.276, 9.631], [4.55, 7.909, 7.186], [4.558, 1.342, 10.132], [6.599, 3.22, 7.734], [0.977, 0.293, 7.648], [2.572, 4.368, 7.867], [7.549, 2.298, 11.536], [0.054, 10.42, 8.902], [0.726, 6.175, 11.2], [7.303, 9.125, 10.25], [10.41, 6.859, 5.045], [5.286, 8.665, 11.932], [3.802, 6.824, 6.221], [3.73, 8.552, 13.909], [9.294, 2.764, 6.11], [7.87, 4.823, 9.45], [5.089, 1.95, 5.838], [5.79, 8.544, 10.436], [2.874, 4.042, 9.4], [7.906, 3.385, 8.711], [0.223, 2.582, 12.021], [3.947, 0.714, 7.74], [4.132, 0.518, 12.693], [9.305, 6.053, 7.261], [7.69, 2.329, 9.924], [6.349, 5.993, 7.216], [2.181, 5.427, 11.429], [4.512, 1.748, 11.696], [7.565, 9.588, 8.71], [6.233, 4.165, 5.28], [0.787, 9.253, 9.747], [6.339, 5.727, 5.61], [6.504, 0.295, 8.484], [4.938, 0.35, 8.931], [1.172, 9.149, 11.317], [2.498, 0.951, 5.594], [7.126, 8.416, 7.691], [6.422, 2.822, 6.147], [9.533, 4.225, 5.385], [10.115, 5.527, 12.183], [5.837, 7.103, 9.591], [3.466, 2.991, 11.802], [4.727, 9.343, 9.5], [5.906, 7.376, 7.922], [1.35, 9.262, 18.648], [1.797, 4.354, 18.679], [4.711, 9.578, 16.458], [8.584, 7.892, 22.348], [9.861, 3.823, 13.278], [1.58, 9.146, 20.764], [8.943, 2.642, 14.655], [1.584, 1.172, 20.958], [3.333, 10.559, 21.248], [5.083, 9.147, 20.766], [5.008, 9.737, 18.382], [-0.164, 6.742, 22.772], [3.333, 3.936, 22.719], [8.583, 6.42, 20.962], [-0.167, 9.182, 22.72], [5.081, 3.896, 20.762], [6.829, 3.934, 22.718], [6.832, 9.185, 22.723], [3.334, 1.496, 22.772], [1.642, 8.929, 16.762], [3.174, 10.311, 19.136], [4.741, 5.936, 13.513], [3.333, 5.307, 21.247], [-0.167, 10.557, 21.25], [3.21, 2.884, 18.643], [4.874, 4.918, 10.876], [-0.166, 3.934, 22.717], [6.832, 1.495, 22.777], [1.584, 3.897, 20.762], [7.39, 1.429, 16.349], [9.105, 8.579, 14.584], [3.334, 6.745, 22.775], [2.469, 6.653, 14.737], [8.582, 9.147, 20.766], [5.085, 1.171, 20.958], [8.356, 8.192, 18.749], [3.76, 7.942, 18.251], [5.082, 6.421, 20.959], [7.356, 2.462, 18.821], [6.833, 10.557, 21.252], [6.404, 7.764, 18.603], [1.585, 7.892, 22.346], [5.408, 3.011, 18.843], [9.726, 2.52, 17.72], [5.062, 6.299, 18.284], [8.582, 1.17, 20.963], [7.006, 10.291, 19.08], [5.084, 2.642, 22.346], [3.458, 4.1, 15.376], [8.583, 2.643, 22.347], [5.082, 7.892, 22.348], [6.831, 6.746, 22.772], [8.44, 9.247, 17.161], [8.485, 0.823, 17.893], [-0.16, 4.998, 19.15], [-0.166, 1.495, 22.773], [1.584, 2.644, 22.346], [6.732, 5.067, 19.154], [1.268, 5.913, 17.289], [1.569, 5.073, 15.473], [6.832, 5.308, 21.247], [10.286, 10.469, 19.047], [-0.166, 5.308, 21.247], [-0.076, 7.737, 18.832], [1.519, 3.458, 16.908], [9.855, 10.852, 16.124], [5.343, 5.045, 15.115], [1.586, 6.422, 20.956], [8.527, 4.126, 18.519], [3.329, 9.186, 22.718], [8.582, 3.896, 20.764], [0.309, 2.035, 15.947], [0.729, 7.683, 11.822], [8.851, 6.205, 17.524], [2.12, 1.194, 15.946], [3.361, 8.205, 16.158], [4.802, 6.599, 16.337], [0.915, 3.405, 14.438], [7.37, 6.087, 14.995], [3.398, 5.425, 19.17], [6.266, 3.278, 14.73], [9.207, 9.493, 15.805], [3.646, 6.936, 13.776], [8.591, 1.142, 11.992], [8.706, 6.927, 13.767], [5.181, 4.222, 17.32], [6.814, 5.358, 11.051], [8.469, 5.55, 16.059], [9.87, 5.482, 14.867], [-0.098, 6.361, 18.056], [3.462, 2.4, 16.646], [7.958, 4.085, 16.522]]}, "run_times": ["melt and quench of 2 cells with the learned potential PET-MAD, 64 runs (164 atoms): 2,131 to 5,766 s each on 4 vCPUs (AMD EPYC, Intel Xeon).", "r²SCAN relaxation, 128 runs (164 atoms): 101 to 643 s each on 16 vCPUs (AMD EPYC, Intel Xeon).", "HSE06 single point, 4 runs (164 atoms): 531 to 794 s each on 16 vCPUs (AMD EPYC, Intel Xeon)."]}